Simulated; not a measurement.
{"formula": "Pr2Pd2In", "space_group": "P4/mbm", "property": "surface energy and work function", "of": {"face": "(2 0 1)", "termination": "Pd, with Pr at 0.29 Å beneath it as cut"}, "method": {"name": "r²SCAN on a slab", "program": "our DFT code", "known_error": "In our r²SCAN tests, work functions were 0.2 eV too low on average and up to 0.7 (37 faces of 16 crystals), and five elements' mean surface energies within 21% of measurement; compounds' are untested."}, "notes": ["The surface stress is rough: in our test on one face of a metal, it went from 0.8 to 1.9 N/m with the mesh and the thickness.", "The cut breaks 13.8 Pr–Pd (2.94 to 3.11 Å), 9.2 Pr–In (3.50 Å), 6.9 Pr–Pr (3.92 Å) and 4.6 Pd–In (3.10 Å) bonds per nm², for the two new faces together.", "The slab is bare and stoichiometric. A learned potential (PET-OMat) chose its cut and starting positions, from which r²SCAN relaxed it. A reconstruction may have been missed, and no other thickness was tried.", "The remaining notes are on the crystal's structure and ground state.", "Pr is calculated as trivalent, with its 4f electrons held in the core, so their moment and levels are left out. Its PAW file is pslibrary's, regenerated with an added f projector that was set by agreement with VASP."], "values": {"surface_energy_J_per_m2": 0.97, "work_function_eV": 3.3, "tensile_surface_stress_averaged_over_directions_N_per_m": 0.9, "outer_atoms_move_out_from_slab_middle_A": {"Pd": -0.23}}, "structure": {"cell": {"a": 7.858, "c": 3.92}, "sites": [["Pr", "4g", 0.1766, 0.6766, 0], ["Pd", "4h", 0.3738, 0.8738, 0.5], ["In", "2b", 0, 0, 0.5]], "relaxed_in": "r²SCAN", "starting_structure": "a calculated one from the Materials Project", "slab": {"atoms": 40, "thickness_A": 11.1, "surface_cell": {"a": 7.86, "b": 11.1, "gamma": 90.0}}}, "ground_state": {"method": "r²SCAN", "program": "our DFT code", "energy_above_hull_meV_per_atom": 0, "magnetic_order_without_4f_moments": "none"}, "run_times": {"this_property": ["The learned potential PET-OMat, first guess at the structure, which DFT may not use (10 atoms): 9 s on 4 vCPUs (AMD EPYC).", "The learned potential PET-OMat, screening and relaxations of candidate slabs, 3 runs (at most 112 atoms): from 37 s (1 face) to 2.7 min (10 faces) on 16 vCPUs (AMD EPYC), summing to 4.2 min.", "Our DFT code, r²SCAN relaxation in a fixed cell, 6 runs (cell with vacuum): from 44 s (20 atoms, 50 k-points, 4 steps) to 4.0 min (60 atoms, 20 k-points, 5 steps) on 16 vCPUs (AMD EPYC), summing to 9.4 min.", "Our DFT code, r²SCAN single point, 11 runs: from 18 s (10 atoms, 882 k-points) to 4.0 min (60 atoms, 42 k-points, cell with vacuum) on 16 vCPUs (AMD EPYC), summing to 11 min.", "Together these used 6.6 vCPU-hours.", "These runs were for 6 cuts of its faces together."]}}